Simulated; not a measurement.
{"formula": "Ba3Cu2O5", "space_group": "Immm", "property": "band gap and magnetic moments under pressure", "method": {"name": "r²SCAN, from cells of slightly less and more volume with the shape and atoms relaxed, at 0 K", "program": "dft", "known_error": "In our tests of r²SCAN on nine mostly stiff crystals without moments, the gap's dE/d ln V was on average 1.0 eV from the measured one and its dE/dP 7 meV per GPa, though a soft crystal's error per GPa can be many times that, and those tests say nothing of a magnet's slopes."}, "notes": ["The remaining notes are on the crystal's structure and ground state.", "r²SCAN can choose the wrong magnetic order, or give one to a crystal that really has none."], "caution": "Some of these results are doubtful; see the notes after them.", "structure": {"cell": {"a": 3.806, "b": 4.063, "c": 21.003}, "sites": [["Ba", "2a", 0, 0, 0], ["Ba", "4i", 0, 0, 0.1845], ["Cu", "4i", 0, 0, 0.4065], ["O", "2c", 0.5, 0.5, 0], ["O", "4i", 0, 0, 0.3147], ["O", "4j", 0.5, 0, 0.095]], "relaxed_in": "r²SCAN", "starting_structure": "a calculated one, made by putting other elements into a structure from the Materials Project or the Crystallography Open Database and relaxing it with the learned potential PET-OMat"}, "values": {"gap_slope_with_pressure_meV_per_GPa": 2.5, "gap_slope_with_log_volume_eV": -0.24, "least_direct_gap_slope_with_log_volume_eV": -0.41, "log_moment_slope_with_log_volume": 0.1, "hydrostatic_bulk_modulus_GPa": 97.3}, "ground_state": {"method": "r²SCAN", "program": "dft", "energy_above_hull_meV_per_atom": 26, "band_gap_eV": 0.9, "magnetic_order": "antiferromagnetic"}, "notes_on_the_results": {"notes": ["With 2% less and more volume (steps of 0.02 in ln V), and the shape and atoms relaxed, in the same magnetic order, the pressure changes by +2.04 and −1.85 GPa, which is a bulk modulus of 97.3 GPa. Each 1% of volume changes a by 0.40%, b by 0.32% and c by 0.27%.", "The r²SCAN gap changes by +5 meV when squeezed and by −5 meV when stretched, so dE/d ln V is −0.24 eV and dE/dP is 2.5 meV per GPa.", "The least direct gap changes by +8 meV when squeezed and by −9 meV when stretched, so its dE/d ln V is −0.41 eV and its dE/dP is 4.2 meV per GPa.", "The integral of the spin density's size, which is 0.14 μB per atom, changes by −0.23% when squeezed and by +0.16% when stretched, so d ln m/d ln V is 0.10.", "A slope of under 1 eV in the volume is within the method's error, so even its sign is unsure.", "The remaining notes are on the crystal's structure and ground state.", "Without a U, the gap in r²SCAN of a compound with moments on an open d shell can be several times too narrow."]}, "run_times": {"this_property": ["r²SCAN relaxation in a fixed cell, 9 runs (20 atoms, 135 k-points, spin-polarised): from 21 s to 47 s (both of those: 1 step) on 16 vCPUs, summing to 4.6 min.", "r²SCAN single point with band energies, 3 runs (20 atoms, 135 k-points, bands at 44 k-points, spin-polarised): 21 to 24 s each on 16 vCPUs (AMD EPYC), summing to 68 s.", "Together these used 92 vCPU-minutes."]}}